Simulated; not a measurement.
{"formula": "YMn2PaO8", "space_group": "C2", "property": "orbital make-up of the electronic states", "method": {"name": "r²SCAN+U (U = 1.7 eV on Mn), with Löwdin's projections of the states", "program": "our DFT code", "known_error": "In our tests on eleven compounds of Cr to Ni, VASP's U, which acts on other orbitals than our DFT code's, gave the d states 1 to 9 points more of the valence edge, in one made the lowest empty state another band's, and moved the d states' centre up by up to 0.4 eV and the anion's p down by up to 0.6 in the five where those were compared, while another choice of orbitals often changes a share by 10 to 60% of itself."}, "notes": ["Our DFT code projects the states on free atoms' orbitals, made orthogonal by Löwdin's method, and our own script averages over energy, so counts and shares are approximate.", "A shell's centre is the mean energy of the middle 80% of its filled states, over all its element's atoms, and its marks are the means around their 10% and 90% points. Its count includes its share of the bonds, so a formally empty shell has one too.", "What a shell has below the lowest energy that is counted, as in the 2s bands of N, O and F, is left out, so its count can be short.", "Energies are from the valence-band top, and states are counted down to −12 eV. A shell may have gaps between its marks, so its centre is a mean and needn't be a level. Weight in a distant band can pull a mark far out, and the centre too.", "The U lowers the filled states of the shell that it acts on and raises the empty ones, so these figures depend on its size.", "In reality the 5f states of Pa are much changed by spin–orbit coupling and by correlation, which are left out, so their figures are only a rough guide.", "The shares of the highest filled and the lowest empty state are means over any states that are degenerate with them. Those within 0.3 eV can differ, since a flatter band nearby can outweigh that state.", "The rest of the states lies in shells that aren't named, such as most elements' outer s, or in no orbital, as between the atoms. Most metals' empty p shells aren't projected on, so their neighbours' counts and shares take in part of that weight.", "The d shells of Y and Pa are wide enough to take in part of the neighbours' states, so their weight in the filled states can be too high.", "The remaining notes are on the crystal's structure and ground state.", "Few compounds of Pa have been made, so a missing competing phase is likelier than usual.", "In our tests on oxides, the gap in r²SCAN with a U missed measured ones by 0.5 eV on average, and was about as often too wide as too narrow.", "r²SCAN+U can choose the wrong magnetic order, or give one to a crystal that really has none."], "caution": "The crystal's structure or ground state is in some doubt; see the notes after the results.", "values": {"filled_shells": {"Y 4d": {"electrons_per_atom": 1.1, "centre_eV": -2.88, "lower_mark_eV": -5.0, "upper_mark_eV": -0.9}, "Mn 3d": {"electrons_per_atom": 4.8, "centre_eV": -3.83, "lower_mark_eV": -5.6, "upper_mark_eV": -1.2}, "Pa 6d": {"electrons_per_atom": 1.5, "centre_eV": -3.52, "lower_mark_eV": -5.2, "upper_mark_eV": -1.3}, "Pa 5f": {"electrons_per_atom": 1.5, "centre_eV": -1.93, "lower_mark_eV": -4.1, "upper_mark_eV": -0.4}, "O 2p": {"electrons_per_atom": 4.8, "centre_eV": -2.52, "lower_mark_eV": -4.8, "upper_mark_eV": -0.6}}, "shares_within_0.3_eV_of_the_valence_band_top_percent": {"O 2p": 77, "Mn 3d": 13, "Pa 5f": 5, "Y 4d": 1, "the rest": 4}, "shares_within_0.3_eV_of_the_conduction_band_bottom_percent": {"Mn 3d": 52, "O 2p": 27, "Pa 5f": 8, "Pa 6d": 3, "Y 4d": 2, "the rest": 8}, "shares_of_the_highest_filled_state_percent": {"O 2p": 75, "Mn 3d": 11, "Pa 5f": 9, "the rest": 4}, "shares_of_the_lowest_empty_state_percent": {"Mn 3d": 55, "O 2p": 23, "Pa 5f": 7, "Pa 6d": 4, "Y 4d": 3, "the rest": 8}, "other_spins_edge_below_the_valence_band_top_eV": 0.25, "other_spins_edge_above_the_conduction_band_bottom_eV": 1.18, "top_and_bottom_have_opposite_spins": false}, "structure": {"cell": {"a": 6.54, "b": 10.699, "c": 4.849, "beta": 126.61}, "sites": [["Y", "2a", 0, 0, 0], ["Mn", "2a", 0, 0.5551, 0], ["Mn", "2b", 0, 0.7074, 0.5], ["Pa", "2b", 0, 0.2841, 0.5], ["O", "4c", 0.1425, 0.4296, 0.8984], ["O", "4c", 0.155, 0.8327, 0.413], ["O", "4c", 0.2276, 0.5967, 0.4744], ["O", "4c", 0.2318, 0.6705, 0.9787]], "relaxed_in": "r²SCAN+U (U = 1.7 eV on Mn)", "starting_structure": "a calculated one from the Alexandria database"}, "ground_state": {"method": "r²SCAN+U", "program": "our DFT code", "energy_above_hull_meV_per_atom": 92, "magnetic_order": "ferromagnetic"}, "notes_on_the_results": {"notes": ["The remaining notes are on the crystal's structure and ground state.", "The crystal's relaxation moved far from the starting structure.", "The crystal's relaxation began in space group I-4 with 12 atoms in the primitive cell, and didn't keep that symmetry.", "The gap depends on the magnetic order: on the k-points of the final runs in r²SCAN+U, an order with opposed spins at +1.6 meV per Mn has a gap about 0.4 eV wider than the given order's."]}, "run_times": {"this_property": ["Our DFT code, r²SCAN+U single point with density of states (12 atoms, 6×6×6 k-mesh, 13×13×13 k-mesh for the density of states, spin-polarised): 2.5 min on 16 vCPUs (Intel Xeon)."]}}